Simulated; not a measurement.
{"series": "Capture at the levels of Zr_Si–Na_i in α-quartz SiO₂", "what_changes": "the charge", "about": "These values are gathered from the members' own records, and the series may have further members that aren't given here. A pair of members is compared in the methods that have both. The methods disagree on it if two put it in opposite orders, each by more than any stated margin, and it's otherwise too close to tell if one is within that margin. Signs are counted likewise. A percentage is null where the mean size is within the margin. Agreement between methods doesn't show that they're right.", "quantities": [{"quantity": "the level above the valence band, in eV", "methods_and_checks": ["DFT, in supercells of 120 to 224 sites, with the screened hybrid HSE06, r²SCAN with 1/ε∞ of exact exchange (DD-r²SCAN), the middle-range hybrid HISS and plain r²SCAN. Each has its own band edges and its own curves, along the line between the two charges' minima. A small v is a vacancy. HSE06's levels passed their lab check, missing 55 measured ones, mostly in Si, Ge and GaN, by 0.13 eV on average (10% of the gap), while HISS's and r²SCAN's failed it. HSE06's differences within a host missed by 0.14 eV, nearly their own mean size, its only three in oxides were about 0.4 eV too shallow, and no gate oxide or silicon nitride was checked."], "members": [{"member": "(+1/0)", "note": "0 is never the stable charge. Its own record has further notes.", "HSE06": 6.49, "DD-r²SCAN": 8.06, "HISS": 7.14, "r²SCAN": 5.59}, {"member": "(0/-1)", "note": "0 is never the stable charge. Its own record has further notes.", "HSE06": 6.16, "DD-r²SCAN": 8.29, "HISS": 7.12, "r²SCAN": 5.29}], "agreement": {"margin": 0.03, "all methods": {"on_each_member's_sign": {"agree": 2, "disagree": 0}, "on_each_pair's_order": {"agree": 0}}, "DD-r²SCAN against HSE06": {"on_each_member's_sign": {"agree": 2, "disagree": 0}, "on_each_pair's_order": {"agree": 0}, "mean_difference": 1.85, "mean_absolute_difference_as_percent_of_the_mean_size": 29.2, "mean_absolute_difference_in_changes_between_members_as_percent_of_their_mean_size": 169.7}, "HISS against HSE06": {"on_each_member's_sign": {"agree": 2, "disagree": 0}, "on_each_pair's_order": {"agree": 0, "disagree": 0}, "mean_difference": 0.805, "mean_absolute_difference_as_percent_of_the_mean_size": 12.7, "mean_absolute_difference_in_changes_between_members_as_percent_of_their_mean_size": 93.9}, "r²SCAN against HSE06": {"on_each_member's_sign": {"agree": 2, "disagree": 0}, "on_each_pair's_order": {"disagree": 0}, "mean_difference": -0.885, "mean_absolute_difference_as_percent_of_the_mean_size": 14.0, "mean_absolute_difference_in_changes_between_members_as_percent_of_their_mean_size": 9.1}}}, {"quantity": "the mean of the two charges' relaxation energies, in eV", "methods_and_checks": ["DFT, in supercells of 120 to 224 sites, with the screened hybrid HSE06, r²SCAN with 1/ε∞ of exact exchange (DD-r²SCAN), the middle-range hybrid HISS and plain r²SCAN. Each has its own band edges and its own curves, along the line between the two charges' minima. A small v is a vacancy. These missed their lab check: 20 in HSE06, mostly in GaN, were too large by 0.17 eV on average (53% of their mean), as an offset and not a factor, though changes within a host were good to 28%."], "members": [{"member": "(+1/0)", "note": "0 is never the stable charge. Its own record has further notes. HSE06's and r²SCAN's rest on an extended curve.", "HSE06": 1.27, "DD-r²SCAN": 1.39, "HISS": 1.34, "r²SCAN": 1.18}, {"member": "(0/-1)", "note": "0 is never the stable charge. Its own record has further notes. r²SCAN's rests on an extended curve.", "HSE06": 2.98, "DD-r²SCAN": 3.29, "HISS": 3.26, "r²SCAN": 2.83}], "agreement": {"margin": 0.03, "all methods": {"on_each_member's_sign": {"agree": 2, "disagree": 0}, "on_each_pair's_order": {"disagree": 0}}, "DD-r²SCAN against HSE06": {"on_each_member's_sign": {"agree": 2, "disagree": 0}, "on_each_pair's_order": {"disagree": 0}, "mean_difference": 0.215, "mean_absolute_difference_as_percent_of_the_mean_size": 10.1, "mean_absolute_difference_in_changes_between_members_as_percent_of_their_mean_size": 11.1}, "HISS against HSE06": {"on_each_member's_sign": {"agree": 2, "disagree": 0}, "on_each_pair's_order": {"disagree": 0}, "mean_difference": 0.175, "mean_absolute_difference_as_percent_of_the_mean_size": 8.2, "mean_absolute_difference_in_changes_between_members_as_percent_of_their_mean_size": 12.3}, "r²SCAN against HSE06": {"on_each_member's_sign": {"agree": 2, "disagree": 0}, "on_each_pair's_order": {"disagree": 0}, "mean_difference": -0.12, "mean_absolute_difference_as_percent_of_the_mean_size": 5.6, "mean_absolute_difference_in_changes_between_members_as_percent_of_their_mean_size": 3.5}}}, {"quantity": "the classical barrier to capturing an electron, in eV, where the level is in the gap and the curves give one under 2.5", "methods_and_checks": ["DFT, in supercells of 120 to 224 sites, with the screened hybrid HSE06, r²SCAN with 1/ε∞ of exact exchange (DD-r²SCAN), the middle-range hybrid HISS and plain r²SCAN. Each has its own band edges and its own curves, along the line between the two charges' minima. A small v is a vacancy. These missed their lab check: half of 16 in HSE06 were 0.12 to 2.3 eV where the measured activation energy is under 0.09, so a high one doesn't show that the real capture is slow."], "members": [{"member": "(+1/0)", "note": "0 is never the stable charge. Its own record has further notes. HSE06's, HISS's and r²SCAN's rest on an extended curve.", "HSE06": 0.0, "HISS": 0.05, "r²SCAN": 0.0}, {"member": "(0/-1)", "note": "0 is never the stable charge. Its own record has further notes. r²SCAN's rests on an extended curve."}]}]}